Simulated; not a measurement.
{"formula": "YCu2", "space_group": "P6/mmm", "property": "Bader charges", "method": {"name": "r²SCAN, with Bader's analysis of the density", "program": "our DFT code", "known_error": "In our tests on over 100 crystals, our DFT code's and VASP's mean charges of an element differed by 0.01 e in the median, and by about 0.3 e at most, in perchlorates, where our DFT code's match a calculation with all the electrons."}, "notes": ["A Bader charge is not an oxidation state: in a salt it's usually smaller, and in an alloy it also counts how the atoms share the space.", "Our own script averages the atoms' charges, and gives any maximum of the density on a bond between two like atoms of a non-metal or metalloid to those atoms.", "Electrons between the atoms, as in an electride, count as an atom's unless the density has a maximum there."], "structure": {"cell": {"a": 4.193, "c": 3.585}, "sites": [["Y", "1a", 0, 0, 0], ["Cu", "2d", "1/3", "2/3", 0.5]], "relaxed_in": "r²SCAN", "starting_structure": "a calculated one from the Open Quantum Materials Database"}, "values": {"mean_charges_e": {"Y": 1.68, "Cu": -0.84}, "mean_basin_volumes_Å3": {"Y": 15.7, "Cu": 19.4}}, "ground_state": {"method": "r²SCAN", "program": "our DFT code", "energy_above_hull_meV_per_atom": 9, "magnetic_order": "none"}, "notes_on_the_results": {"notes": ["The remaining notes are on the crystal's structure and ground state.", "The crystal lies 9 meV per atom above another structure of this formula, a measured one (COD 2310298) in space group Imma."]}, "run_times": {"this_property": ["Our DFT code, r²SCAN single point with Bader charges (3 atoms, 4,608 k-points): 15 s on 4 vCPUs (AMD EPYC)."]}}